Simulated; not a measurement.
{"formula": "MnSnO3", "space_group": "R3c", "property": "effective masses", "method": {"name": "r²SCAN+U without spin–orbit coupling or phonons, as the bare bands' conductivity masses, averaged over each edge's carriers at 300 K", "program": "The DFT code and BoltzTraP2 26.3.1"}, "notes": ["A carrier's mass is the harmonic mean over directions.", "The distance to the next band is the least at one k-point, among the states within 0.1 eV of the edge.", "The moments are held in their order, which a real crystal may have lost at 300 K. Another order, even of nearly the same energy, can halve or double a heavy mass.", "These masses can depend strongly on the U, and with the same U two codes differed by a quarter in one of our tests. Real carriers in such a crystal may hop as small polarons, which are left out.", "Coordinates of k are in the reciprocal axes of the conventional cell.", "The remaining notes are on the crystal's structure and ground state.", "In our tests on oxides of divalent Mn or Ni, the gap in r²SCAN with a U was mostly too narrow, by up to 1.8 eV.", "r²SCAN+U can choose the wrong magnetic order, or give one to a crystal that really has none."], "caution": "Some of these results are doubtful; see the notes after them.", "values": {"electron_mass_mₑ": 0.28, "electron_masses_by_direction_mₑ": {"in the ab plane": 0.28, "along c": 0.29}, "electron_density_of_states_mass_mₑ": 0.28, "effective_density_of_conduction_states_at_300_K_per_cm3": 3.6e+18, "conduction_bottom_at": "Γ", "distance_to_the_next_conduction_band_of_its_spin_eV": 3.48, "hole_mass_mₑ": 4.1, "hole_masses_by_direction_mₑ": {"in the ab plane": 4.5, "along c": 3.5}, "hole_density_of_states_mass_mₑ": 5.2, "effective_density_of_valence_states_at_300_K_per_cm3": 3e+20, "valence_top_at": "near k = (0, 0, 0.64)", "distance_to_the_next_valence_band_of_its_spin_eV": 0.02}, "structure": {"cell": {"a": 5.393, "c": 14.072}, "sites": [["Mn", "6a", 0, 0, 0], ["Sn", "6a", 0, 0, 0.2186], ["O", "18b", 0.0497, 0.3544, 0.2885]], "relaxed_in": "r²SCAN+U (U = 1.7 eV on Mn)", "starting_structure": "a calculated one from the Materials Cloud three-dimensional crystals database, as copied in the data set Massive Atomic Diversity"}, "ground_state": {"method": "r²SCAN+U", "program": "dft", "energy_above_hull_meV_per_atom": 14, "magnetic_order": "antiferromagnetic"}, "notes_on_the_results": {"notes": ["The gap of these bands, 1.19 eV, is well under HSE06's, 2.05, so a light band's mass is probably too light.", "The remaining notes are on the crystal's structure and ground state.", "Another structure of this formula, a measured one (COD 1004021) in space group R-3, lies 12 meV per atom below the crystal."], "on_the_method": {"known_error": "We have no test on magnets or on bands as narrow as its holes', whose masses depend strongly on the functional and the U, and whose real carriers often hop as small polarons."}}, "run_times": {"this_property": ["r²SCAN+U single point with band energies, 3 runs (10 atoms, 7×7×7 k-mesh, spin-polarised): from 17 s (bands at 78 k-points) to 73 s (bands at 320 k-points) on 16 vCPUs, summing to 2.4 min.", "r²SCAN+U single point with band energies, 3 runs (10 atoms, 7×7×7 k-mesh, spin-polarised): from 36 s (bands at 58 k-points) to 91 s (bands at 289 k-points) on 4 vCPUs, summing to 3.1 min.", "BoltzTraP2, band interpolation and Boltzmann transport (10 atoms, 6 bands, 454 irreducible k-points): 36 s on 4 vCPUs (Intel Xeon).", "Together these used 54 vCPU-minutes."]}}